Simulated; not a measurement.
{"formula": "NbPd4Cu2", "space_group": "P1", "property": "electric field gradients and quadrupole couplings", "method": {"name": "r²SCAN", "program": "our DFT code", "known_error": "In our tests on 74 crystals, 83 quadrupole couplings of various elements lay typically 10% from the measured ones, and within 25% four times in five, though small ones can be far off."}, "notes": ["The gradients are for atoms at rest. Vzz is the tensor's principal value of largest size. A coupling is the size of eQVzz/h, for the isotope's tabulated quadrupole moment Q (Stone, IAEA, INDC(NDS)-0833, 2021). A site's number counts its element's sites in the structure's order."], "caution": "Some of these results are doubtful; see the notes after them.", "structure": {"cell": {"a": 5.465, "b": 6.123, "c": 6.657, "alpha": 111.3, "beta": 91.57, "gamma": 102.92}, "sites": [["Nb", "1a", 0, 0, 0], ["Nb", "1a", 0.415, 0.7012, 0.5822], ["Pd", "1a", 0.0694, 0.2759, 0.439], ["Pd", "1a", 0.1418, 0.5747, 0.863], ["Pd", "1a", 0.2268, 0.8633, 0.2993], ["Pd", "1a", 0.3692, 0.4271, 0.1548], ["Pd", "1a", 0.5042, -0.0004, 0.9992], ["Pd", "1a", 0.6407, 0.5659, 0.8596], ["Pd", "1a", 0.8635, 0.4129, 0.1418], ["Pd", "1a", 0.9127, 0.7263, 0.5751], ["Cu", "1a", 0.2862, 0.1394, 0.7153], ["Cu", "1a", 0.5774, 0.2809, 0.4375], ["Cu", "1a", 0.7123, 0.8599, 0.2903], ["Cu", "1a", 0.776, 0.1434, 0.7078]], "relaxed_in": "r²SCAN", "starting_structure": "a calculated one from the Alexandria database"}, "values": {"sites": {"Nb1": {"Vzz_1e21_V_per_m2": -5.97, "asymmetry": 0.48, "isotope": "93Nb", "quadrupole_coupling_size_MHz": 46.2, "highest_NQR_line_MHz": 7.56}, "Nb2": {"Vzz_1e21_V_per_m2": -3.46, "asymmetry": 0.54, "isotope": "93Nb", "quadrupole_coupling_size_MHz": 26.8, "highest_NQR_line_MHz": 4.36}, "Pd1": {"Vzz_1e21_V_per_m2": 6.58, "asymmetry": 0.18, "isotope": "105Pd", "quadrupole_coupling_size_MHz": 105, "highest_NQR_line_MHz": 31.3}, "Pd2": {"Vzz_1e21_V_per_m2": -5.56, "asymmetry": 0.38, "isotope": "105Pd", "quadrupole_coupling_size_MHz": 88.7, "highest_NQR_line_MHz": 25.9}, "Pd3": {"Vzz_1e21_V_per_m2": 12.2, "asymmetry": 0.29, "isotope": "105Pd", "quadrupole_coupling_size_MHz": 195, "highest_NQR_line_MHz": 57.6}, "Pd4": {"Vzz_1e21_V_per_m2": 7.36, "asymmetry": 0.66, "isotope": "105Pd", "quadrupole_coupling_size_MHz": 118, "highest_NQR_line_MHz": 32.9}, "Pd5": {"Vzz_1e21_V_per_m2": -8.47, "asymmetry": 0.39, "isotope": "105Pd", "quadrupole_coupling_size_MHz": 135, "highest_NQR_line_MHz": 39.4}, "Pd6": {"Vzz_1e21_V_per_m2": -5.26, "asymmetry": 0.99, "isotope": "105Pd", "quadrupole_coupling_size_MHz": 84.0, "highest_NQR_line_MHz": 22.2}, "Pd7": {"Vzz_1e21_V_per_m2": 9.46, "asymmetry": 0.08, "isotope": "105Pd", "quadrupole_coupling_size_MHz": 151, "highest_NQR_line_MHz": 45.2}, "Pd8": {"Vzz_1e21_V_per_m2": -6.85, "asymmetry": 0.98, "isotope": "105Pd", "quadrupole_coupling_size_MHz": 109, "highest_NQR_line_MHz": 29.0}, "Cu1": {"Vzz_1e21_V_per_m2": -2.99, "asymmetry": 0.91, "Vzz_axis": "at 35° to its shortest bond (to Pd)", "isotope": "63Cu", "quadrupole_coupling_size_MHz": 15.9, "highest_NQR_line_MHz": 8.97}, "Cu2": {"Vzz_1e21_V_per_m2": 2.97, "asymmetry": 0.12, "Vzz_axis": "along its bonds to Cu and Nb", "isotope": "63Cu", "quadrupole_coupling_size_MHz": 15.8, "highest_NQR_line_MHz": 7.91}, "Cu3": {"Vzz_1e21_V_per_m2": 3.78, "asymmetry": 0.36, "Vzz_axis": "towards a neighbouring Nb", "isotope": "63Cu", "quadrupole_coupling_size_MHz": 20.1, "highest_NQR_line_MHz": 10.3}, "Cu4": {"Vzz_1e21_V_per_m2": 2.99, "asymmetry": 0.56, "Vzz_axis": "at 40° to its shortest bond (to Cu)", "isotope": "63Cu", "quadrupole_coupling_size_MHz": 15.9, "highest_NQR_line_MHz": 8.37}}}, "ground_state": {"method": "r²SCAN", "program": "our DFT code", "energy_above_hull_meV_per_atom": 88, "magnetic_order": "none"}, "notes_on_the_results": {"notes": ["By Löwdin's projections, Cu1's d orbitals hold 9.73 electrons, and dxy + dx²−y² − (dxz + dyz)/2 − dz² is −0.04, with z along the axis of Vzz; Cu3's d orbitals hold 9.74 electrons, and dxy + dx²−y² − (dxz + dyz)/2 − dz² is +0.07, with z along the axis of Vzz; Cu4's d orbitals hold 9.73 electrons, and dxy + dx²−y² − (dxz + dyz)/2 − dz² is +0.02, with z along the axis of Vzz. These counts move charge from anions to cations, so they compare only between sites with like neighbours, and to about 0.03 electron. A positive imbalance makes Vzz more positive, but uneven p orbitals, which aren't counted, often outweigh it.", "The gradient at Pd1, Pd2, Pd3, Pd4, Pd5, Pd6, Pd7 and Pd8 is what is left of large parts that cancel. In our repeats of gradients over 0.3 × 10²¹ V/m² that passed our other checks, our DFT code's and VASP's sizes differed by over a quarter at 3 of 36 sites of Pd and 12 of 55 of Pt.", "At Nb1, Nb2, Pd1, Pd2, Pd3, Pd4, Pd5, Pd6, Pd7 and Pd8, a coarser mesh of k-points may change the gradient by up to a quarter, or by 0.04 × 10²¹ V/m² where it is small.", "Where the asymmetry is near 1, Vzz's sign and axis say little."]}, "run_times": {"this_property": ["Our DFT code, r²SCAN single point with electric field gradients, 2 runs (14 atoms): 68 s (432 k-points) and 5.0 min (1,053 k-points) on 16 vCPUs.", "Our DFT code, r²SCAN single point (14 atoms, 432 k-points): 60 s on 16 vCPUs (AMD EPYC).", "Together these used 1.9 vCPU-hours."]}}